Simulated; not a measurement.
{"formula": "Sr3Ti2VO8", "space_group": "P-3m1", "property": "band gap", "method": {"name": "HSE06, without phonons or spin–orbit coupling", "program": "dft", "known_error": "In our tests on seven magnetic oxides of Ti or V, HSE06's gap was 0.9 to 2.2 eV wider than the measured one."}, "notes": ["Whether the gap is direct is judged in the zone of the magnetic cell, which is twice as large as the crystal's primitive cell and folds its bands.", "HSE06 can hold up moments and open a false gap in a compound that is really a metal, as many with one d electron or a mixed valence are.", "The remaining notes are on the crystal's structure and ground state.", "r²SCAN+U can choose the wrong magnetic order, or give one to a crystal that really has none."], "caution": "The crystal's structure or ground state is in some doubt; see the notes after the results.", "values": {"band_gap_eV": 2.32, "gap_type": "indirect", "least_direct_gap_eV": 2.56, "sizes_of_the_largest_moments_within_atomic_spheres_μB": {"V": 2.12}}, "structure": {"cell": {"a": 5.649, "c": 7.18}, "sites": [["Sr", "1a", 0, 0, 0], ["Sr", "2d", "1/3", "2/3", 0.3624], ["Ti", "2d", "1/3", "2/3", 0.7946], ["V", "1b", 0, 0, 0.5], ["O", "2d", "1/3", "2/3", 0.0425], ["O", "6i", 0.1656, 0.8344, 0.6847]], "relaxed_in": "r²SCAN+U (U = 1.4 eV on Ti and 1 eV on V)", "starting_structure": "a calculated one from the Alexandria database"}, "ground_state": {"method": "r²SCAN+U", "program": "dft", "energy_above_hull_meV_per_atom": 92, "band_gap_eV": 1.72, "magnetic_order": "antiferromagnetic"}, "notes_on_the_results": {"notes": ["The remaining notes are on the crystal's structure and ground state.", "The lowest calculated mixture of competing phases rests on the fitted energy of V, with which that metal's compounds are usually off by 0.1 eV for each of its atoms, and seldom by over 0.3. Alloys and other metal-rich compounds of V are left out in r²SCAN+U, and one of them might lower the mixture."]}, "run_times": {"this_property": ["HSE06 single point with band energies (28 atoms, 30 k-points, bands at 5 k-points, spin-polarised): 1.8 min on 16 vCPUs (AMD EPYC)."]}}